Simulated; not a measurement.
{"formula": "KLa5C2Cl10", "space_group": "P2_1/c", "property": "electric field gradients and quadrupole couplings", "method": {"name": "r²SCAN+rVV10", "program": "dft", "known_error": "In our tests on 74 crystals, 83 quadrupole couplings of various elements lay typically 10% from the measured ones, and within 25% four times in five, though small ones can be far off."}, "notes": ["The gradients are for atoms at rest. Vzz is the tensor's principal value of largest size. A coupling is the size of eQVzz/h, for the isotope's tabulated quadrupole moment Q (Stone, IAEA, INDC(NDS)-0833, 2021). A site's number counts its element's sites in the structure's order.", "The remaining notes are on the crystal's structure and ground state.", "The gap of a halide in r²SCAN+rVV10 is typically 25 to 35% too narrow, by our tests."], "caution": "Some of these results are doubtful; see the notes after them.", "structure": {"cell": {"a": 8.531, "b": 15.013, "c": 17.041, "beta": 119.6}, "sites": [["K", "4e", 0.016, 0.0511, 0.2638], ["La", "4e", 0.0351, 0.2329, 0.9579], ["La", "4e", 0.3247, 0.0577, 0.5769], ["La", "4e", 0.3357, 0.0316, 0.0846], ["La", "4e", 0.3816, 0.2432, 0.2314], ["La", "4e", 0.4138, 0.7399, 0.4409], ["C", "4e", 0.3357, 0.1887, 0.0816], ["C", "4e", 0.3318, 0.2132, 0.5819], ["Cl", "4e", 0.0097, 0.547, 0.5902], ["Cl", "4e", 0.0115, 0.7251, 0.3766], ["Cl", "4e", 0.0435, 0.5818, 0.0685], ["Cl", "4e", 0.238, 0.738, 0.2434], ["Cl", "4e", 0.259, 0.2218, 0.3724], ["Cl", "4e", 0.2929, 0.0726, 0.737], ["Cl", "4e", 0.3355, 0.5521, 0.4174], ["Cl", "4e", 0.3309, 0.5696, 0.9325], ["Cl", "4e", 0.3441, 0.6827, 0.5891], ["Cl", "4e", 0.3914, 0.0537, 0.2682]], "relaxed_in": "r²SCAN+rVV10", "starting_structure": "a measured one from the Crystallography Open Database"}, "values": {"sites": {"K": {"Vzz_1e21_V_per_m2": 0.95, "asymmetry": 0.58, "isotope": "39K", "quadrupole_coupling_size_MHz": 1.38, "highest_NQR_line_MHz": 0.729}, "La1": {"Vzz_1e21_V_per_m2": 15.9, "asymmetry": 0.83, "isotope": "139La", "quadrupole_coupling_size_MHz": 79.2, "highest_NQR_line_MHz": 15.7}, "La2": {"Vzz_1e21_V_per_m2": -11.2, "asymmetry": 0.17, "isotope": "139La", "quadrupole_coupling_size_MHz": 55.7, "highest_NQR_line_MHz": 11.9}, "La3": {"Vzz_1e21_V_per_m2": -11.4, "asymmetry": 0.59, "isotope": "139La", "quadrupole_coupling_size_MHz": 56.9, "highest_NQR_line_MHz": 11.8}, "La4": {"Vzz_1e21_V_per_m2": -14.2, "asymmetry": 0.83, "isotope": "139La", "quadrupole_coupling_size_MHz": 70.7, "highest_NQR_line_MHz": 14.0}, "La5": {"Vzz_1e21_V_per_m2": -15.2, "asymmetry": 0.72, "isotope": "139La", "quadrupole_coupling_size_MHz": 75.7, "highest_NQR_line_MHz": 15.3}, "C1": {"Vzz_1e21_V_per_m2": -0.53, "asymmetry": 0.83}, "C2": {"Vzz_1e21_V_per_m2": -0.4, "asymmetry": 0.94}, "Cl1": {"Vzz_1e21_V_per_m2": 2.84, "asymmetry": 0.4, "Vzz_axis": "at 43° to its shortest bond (to La)", "isotope": "35Cl", "quadrupole_coupling_size_MHz": 5.61, "highest_NQR_line_MHz": 2.88}, "Cl2": {"Vzz_1e21_V_per_m2": -3.58, "asymmetry": 0.65, "Vzz_axis": "at 76° to its shortest bond (to La)", "isotope": "35Cl", "quadrupole_coupling_size_MHz": 7.08, "highest_NQR_line_MHz": 3.78}, "Cl3": {"Vzz_1e21_V_per_m2": 3.16, "asymmetry": 0.85, "Vzz_axis": "at 58° to its shortest bond (to La)", "isotope": "35Cl", "quadrupole_coupling_size_MHz": 6.25, "highest_NQR_line_MHz": 3.48}, "Cl4": {"Vzz_1e21_V_per_m2": 3.07, "asymmetry": 0.96, "Vzz_axis": "towards a neighbouring La", "isotope": "35Cl", "quadrupole_coupling_size_MHz": 6.07, "highest_NQR_line_MHz": 3.46}, "Cl5": {"Vzz_1e21_V_per_m2": -2.58, "asymmetry": 0.96, "Vzz_axis": "at 84° to its shortest bond (to La)", "isotope": "35Cl", "quadrupole_coupling_size_MHz": 5.09, "highest_NQR_line_MHz": 2.92}, "Cl6": {"Vzz_1e21_V_per_m2": 1.75, "asymmetry": 0.52, "Vzz_axis": "at 37° to its shortest bond (to La)", "isotope": "35Cl", "quadrupole_coupling_size_MHz": 3.45, "highest_NQR_line_MHz": 1.8}, "Cl7": {"Vzz_1e21_V_per_m2": 1.95, "asymmetry": 0.95, "Vzz_axis": "at 59° to its shortest bond (to La)", "isotope": "35Cl", "quadrupole_coupling_size_MHz": 3.85, "highest_NQR_line_MHz": 2.2}, "Cl8": {"Vzz_1e21_V_per_m2": 3.42, "asymmetry": 0.53, "Vzz_axis": "at 39° to its shortest bond (to La)", "isotope": "35Cl", "quadrupole_coupling_size_MHz": 6.75, "highest_NQR_line_MHz": 3.53}, "Cl9": {"Vzz_1e21_V_per_m2": 1.29, "asymmetry": 0.2, "Vzz_axis": "along b (towards a neighbouring La)", "isotope": "35Cl", "quadrupole_coupling_size_MHz": 2.55, "highest_NQR_line_MHz": 1.29}, "Cl10": {"Vzz_1e21_V_per_m2": 3.22, "asymmetry": 0.88, "Vzz_axis": "at 46° to its shortest bond (to La)", "isotope": "35Cl", "quadrupole_coupling_size_MHz": 6.37, "highest_NQR_line_MHz": 3.57}}}, "ground_state": {"method": "r²SCAN+rVV10", "program": "dft", "energy_above_hull_meV_per_atom": 0, "magnetic_order": "none"}, "notes_on_the_results": {"notes": ["By Löwdin's projections, Cl10's p orbital along the axis of Vzz holds 1.78 electrons, and the two across it 1.85 each on average; Cl2's p orbital along the axis of Vzz holds 1.89 electrons, and the two across it 1.80 each on average; Cl8's p orbital along the axis of Vzz holds 1.79 electrons, and the two across it 1.86 each on average. These counts move charge from anions to cations, so they compare only between sites with like neighbours, and to about 0.03 electron. In our tests an imbalance of under 0.2 electron followed the gradient poorly.", "Where the asymmetry is near 1, Vzz's sign and axis say little."]}, "run_times": {"this_property": ["r²SCAN+rVV10 single point with electric field gradients (72 atoms, 24 k-points): 1.8 min on 16 vCPUs (Intel Xeon).", "r²SCAN+rVV10 single point (72 atoms, 24 k-points): 3.8 min on 16 vCPUs (Intel Xeon).", "Together these used 88 vCPU-minutes."]}}